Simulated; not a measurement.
{"formula": "AlN", "space_group": "P4_2/mnm", "property": "point defect", "of": {"defect": "Eu on Al's site"}, "method": {"name": "HSE06 supercell at one k-point, with the atoms held where r²SCAN left them after a search in PBEsol, and corrected for its size", "program": "VASP 6.6.1, with our DFT code for the band gap and the permittivities, and pydefect 0.10.1 for the correction", "known_error": "Levels of a 4f shell weren't checked against measurement, but in r²SCAN Eu's lay 1.1 and 2.9 eV nearer the valence band, in two crystals, than an empirical model of spectra puts them."}, "notes": ["Charges from +2 to −4 were calculated, in a supercell of 64 atoms whose images lie 9.7 Å apart. There, at one mean-value k-point, away from Γ, VASP relaxed 26 defect structures with PBEsol, and then, with r²SCAN, the best at each charge that the defect held. A relaxation stops, often at its first step in the second functional, once it is predicted to gain under 4 meV more in the first or 8 meV in the second, and that gain is counted. One that runs out of steps may have up to 50 meV left. The size correction (after Kumagai and Oba) uses a static permittivity of 6.9 to 8.3 by axis.", "VASP then ran HSE06 on four of the defect's structures and on the perfect cell, with the atoms held. Those are the states that were stable in r²SCAN or might become so, with any other spin that lay lowest in PBEsol but that neither of the two could hold, and the hybrid hasn't tested any other charge. The valence-band top is the perfect cell's highest level, moved by r²SCAN's step from its k-point to the true top, and the gap of 5.2 eV is HSE06's by our DFT code.", "Each charge's spin was set by Hund's rule. An electron that might trap itself beside it wasn't sought.", "The remaining notes are on the crystal's structure and ground state.", "The gap in r²SCAN is typically 20 to 30% too narrow, by our tests."], "caution": "Some of these results are doubtful; see the notes after them.", "structure": {"cell": {"a": 5.286, "c": 3.1}, "sites": [["Al", "4f", 0.1768, 0.1768, 0], ["N", "4g", 0.1848, 0.8152, 0]], "relaxed_in": "r²SCAN", "starting_structure": "a calculated one from the Open Quantum Materials Database"}, "values": {"stable_charges": null, "transition_levels": null}, "ground_state": {"method": "r²SCAN", "program": "our DFT code", "energy_above_hull_meV_per_atom": 33, "magnetic_order": "none"}, "notes_on_the_results": {"notes": ["Its levels in HSE06 aren't settled, since not every run finished soundly.", "Counting from the valence-band top, the study from r²SCAN's energies, in the same gap, has (+1/0) at 0.76 eV; (0/−1) at 3.51 eV.", "These further numbers aren't settled. By HSE06's own states, at +1, 0 and −1, (+1/0) lies 0.28 eV above the valence-band top, and (0/−1) lies 1.47 eV below the conduction-band bottom.", "The remaining notes are on the crystal's structure and ground state.", "The crystal lies 33 meV per atom above another structure of this formula, a measured one (COD 9008860) in space group P6_3mc."]}, "run_times": {"this_property": ["Our DFT code, r²SCAN single point (8 atoms, 90 k-points): 4 s on 4 vCPUs (AMD EPYC).", "Our DFT code, HSE06 single point with band energies (8 atoms, 54 k-points, bands at 1 k-point): 7 s on 16 vCPUs (AMD EPYC).", "Our DFT code, r²SCAN single point with band energies (8 atoms, 250 k-points, bands at 4 k-points): 5 s on 4 vCPUs (AMD EPYC).", "Our DFT code, r²SCAN DFPT Γ-point phonons, permittivity and Born charges with their ground state (8 atoms, 90 k-points, further k-points of its own for the field's response): 16 s on 4 vCPUs (AMD EPYC).", "pydefect, finite-size charge corrections, 31 runs: 2 to 4 s each on 4 vCPUs (AMD EPYC), summing to 83 s.", "Its runs, timed or not, include those on the perfect crystal, and the semilocal search for the defect's structures."]}}